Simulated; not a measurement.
{"formula": "Y2ZrIr2In3", "space_group": "Amm2", "property": "Bader charges", "method": {"name": "r²SCAN, with Bader's analysis of the density", "program": "our DFT code", "known_error": "In our tests on over 100 crystals, our DFT code's and VASP's mean charges of an element differed by 0.01 e in the median, and by about 0.3 e at most, in perchlorates, where our DFT code's match a calculation with all the electrons."}, "notes": ["A Bader charge is not an oxidation state: in a salt it's usually smaller, and in an alloy it also counts how the atoms share the space.", "Our own script averages the atoms' charges, and gives any maximum of the density on a bond between two like atoms of a non-metal or metalloid to those atoms.", "Electrons between the atoms, as in an electride, count as an atom's unless the density has a maximum there.", "The values leave out spin–orbit coupling."], "structure": {"cell": {"a": 3.517, "b": 13.088, "c": 7.641}, "sites": [["Y", "4d", 0, 0.2101, 0], ["Zr", "2a", 0, 0, 0.3582], ["Ir", "4e", 0.5, 0.1557, 0.2942], ["In", "2b", 0.5, 0, 0.0217], ["In", "4e", 0.5, 0.1143, 0.6686]], "relaxed_in": "r²SCAN", "starting_structure": "a calculated one from the Open Quantum Materials Database"}, "values": {"mean_charges_e": {"Y": 1.65, "Zr": 1.63, "Ir": -1.88, "In": -0.38}, "mean_basin_volumes_Å3": {"Y": 15.1, "Zr": 14.6, "Ir": 26.7, "In": 25.9}}, "ground_state": {"method": "r²SCAN", "program": "our DFT code", "energy_above_hull_meV_per_atom": 64, "magnetic_order": "none"}, "run_times": {"this_property": ["Our DFT code, r²SCAN single point with Bader charges (8 atoms, 528 k-points): 41 s on 4 vCPUs (AMD EPYC)."]}}